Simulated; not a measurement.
{"formula": "Ti2MnCo", "space_group": "P4/mmm", "property": "electric field gradients and quadrupole couplings", "method": {"name": "r²SCAN", "program": "dft", "known_error": "In our tests on 74 crystals, none a known magnet or with a U, 83 quadrupole couplings lay typically 10% from the measured ones, but small ones can be far off, and in four salts with nearly degenerate d orbitals Fe's Mössbauer splittings were mostly 1.6 to 3 times too large."}, "notes": ["The gradients are for atoms at rest. Vzz is the tensor's principal value of largest size. A coupling is the size of eQVzz/h, for the isotope's tabulated quadrupole moment Q (Stone, IAEA, INDC(NDS)-0833, 2021).", "The gradients are those of the magnetic state, whose order, uneven filling of the orbitals or slight distortion can give a site a gradient or an asymmetry that the structure's symmetry forbids. Where it makes a site's atoms differ, the largest is given. An NQR line leaves out the hyperfine field of that order, which would split it.", "The remaining notes are on the crystal's structure and ground state.", "r²SCAN can give a metal moments that are too large, or that the real one lacks, and can choose the wrong order."], "caution": "Some of these results are doubtful; see the notes after them.", "structure": {"cell": {"a": 2.972, "c": 5.895}, "sites": [["Ti", "2g", 0, 0, 0.2433], ["Mn", "1c", 0.5, 0.5, 0], ["Co", "1d", 0.5, 0.5, 0.5]], "relaxed_in": "r²SCAN", "starting_structure": "a calculated one from the Open Quantum Materials Database"}, "values": {"sites": {"Ti": {"Vzz_1e21_V_per_m2": 0.66, "asymmetry": 0.05, "isotope": "49Ti", "quadrupole_coupling_size_MHz": 3.97, "highest_NQR_line_MHz": 0.849}, "Mn": {"Vzz_1e21_V_per_m2": 1.97, "asymmetry": 0.01, "isotope": "55Mn", "quadrupole_coupling_size_MHz": 15.7, "highest_NQR_line_MHz": 4.71}, "Co": {"Vzz_1e21_V_per_m2": -2.88, "asymmetry": 0.01, "Vzz_axis": "along c", "isotope": "59Co", "quadrupole_coupling_size_MHz": 29.3, "highest_NQR_line_MHz": 6.28}}}, "ground_state": {"method": "r²SCAN", "program": "dft", "energy_above_hull_meV_per_atom": 0, "magnetic_order": "antiferromagnetic"}, "notes_on_the_results": {"notes": ["By Löwdin's projections, Co's d orbitals hold 7.87 electrons, and dxy + dx²−y² − (dxz + dyz)/2 − dz² is +0.01, with z along the axis of Vzz. These counts move charge from anions to cations, so they compare only between sites with like neighbours, and to about 0.03 electron. A positive imbalance makes Vzz more positive, but uneven p orbitals, which aren't counted, often outweigh it.", "At Ti and Mn, a coarser mesh of k-points may change the gradient by up to a quarter, or by 0.04 × 10²¹ V/m² where it is small."]}, "run_times": {"this_property": ["r²SCAN single point with electric field gradients, 2 runs (16 atoms, spin-polarised): 28 s (396 k-points) and 60 s (896 k-points) on 16 vCPUs (AMD EPYC).", "r²SCAN single point (16 atoms, 1,024 k-points, spin-polarised): 98 s on 16 vCPUs (AMD EPYC).", "Together these used 50 vCPU-minutes."]}}